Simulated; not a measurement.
{"formula": "NaAgIrF6", "space_group": "P-31c", "property": "magnetic ground state among collinear orders", "method": {"name": "r²SCAN", "program": "The DFT code, and the DFT code for spin–orbit coupling, in r²SCAN's locally collinear form", "known_error": "On insulators without a U in our tests, it told rightly whether a magnet has a net moment or is an antiferromagnet in 124 of 135, missed measured ordered moments by 0.4 μB on average, and gave an order to 9 of 22 that really have none. Its competing phases and elements may have used any of our builds. Put on one zero, their energies agreed within 0.13 meV per atom in nine of ten, but about one magnetic run in fifty ended in another state."}, "notes": ["The moments are spins alone, and a site's is that within a sphere whose radius is about 0.4 of its atom's shortest bond. That holds only a third to three quarters of a 4d or 5d ion's spin.", "The values with spin–orbit coupling rest on a further run, with no atom moved and the spins started along c. All the others leave it out.", "The ground state's two gaps alone don't show whether spin–orbit coupling has inverted the bands.", "The magnetic orders were compared without spin–orbit coupling, which is strong on Ir, and can change which is lowest."], "caution": "Some of these results are doubtful; see the notes after them.", "values": {"magnetic_order": "ferromagnetic", "kind_of_order_is_decided_in_this_method": false, "net_moment_μB_per_formula_unit": 1.0, "magnetisation_T": 0.088, "site_moments_μB": {"Ag": 0.04, "Ir": 0.49, "F": [0.06, 0.0]}, "with_spin_orbit": {"sizes_of_spin_moments_μB": {"Ir": 0.03}, "net_spin_moment_μB_per_formula_unit": 0.07}, "without_it_on_the_same_k_points": {"sizes_of_spin_moments_μB": {"Ir": 0.49}, "net_spin_moment_μB_per_formula_unit": 1.0}, "list_of_orders": [{"order": "parallel spins", "energy_meV_per_magnetic_atom": 0}, {"order": "spins opposed in all of the Ir–Ir pairs at 5.64 Å and none at 5.69 Å", "energy_meV_per_magnetic_atom": 0.5}, {"order": "spins opposed in half of the Ir–Ir pairs at 5.64 Å and half at 5.69 Å", "energy_meV_per_magnetic_atom": 0.8}, {"order": "spins opposed in all of the Ir–Ir pairs at 5.64 Å and all at 5.69 Å", "energy_meV_per_magnetic_atom": 0.9}]}, "structure": {"cell": {"a": 5.704, "c": 9.361}, "sites": [["Na", "2c", "1/3", "2/3", 0.25], ["Ag", "2b", 0, 0, 0], ["Ir", "2d", "2/3", "1/3", 0.25], ["F", "12i", 0.044, 0.3833, 0.6358]], "relaxed_in": "r²SCAN", "starting_structure": "a calculated one from the Alexandria database"}, "ground_state": {"method": "r²SCAN", "program": "The DFT code, and the DFT code for spin–orbit coupling, in r²SCAN's locally collinear form", "energy_above_hull_meV_per_atom": 11}, "notes_on_the_results": {"notes": ["By their coarse meshes of k-points, the list's energies can be several meV off.", "The runs in the list of orders may have filled the orbitals otherwise than the ground state, in which case their energies don't measure only the coupling of its spins.", "The magnetic order is undecided, since the lowest states are too close to rank with confidence. One of them has opposed spins and no net moment, and the values are for another.", "This is the lowest state found from 21 collinear starts. The list's distances and energies, per Ir, are from rougher runs with fewer k-points, on one structure close to the final one. With the two compared states relaxed and with the full k-points, the best other state lies 0.5 meV per Ir higher. The gap depends on the order: in r²SCAN and on the same k-points, another state, with opposed spins and no net moment, has a gap that is 0.11 eV wider. The list leaves out further states, from +1.4 up.", "Parallel spins gain 72 meV per Ir on leaving the crystal's symmetry, under which the electrons share a degenerate level's orbitals equally. That comes from filling some of those orbitals rather than others, together with the distortion, and mostly from the filling if the atoms hardly move.", "A distortion to a lower symmetry strains the crystal by up to 0.8% and shifts atoms by up to 0.09 Å, which is averaged out in the structure that is given. Before that averaging, Ir has 6 F (2 at 1.93, 2 at 1.94 and 2 at 1.99 Å).", "Without a U, the gap in r²SCAN of a compound with moments on an open d shell can be several times too narrow.", "The two runs' gaps are 0.49 eV with the coupling and 0.23 eV without it. The gap with the coupling is given as it stands, so its difference from the ground state's own gap includes the change of PAW data. The spins' common axis was held where it started, and another may be lower in energy.", "With spin–orbit coupling, Ir's spin density can point many ways within each atom, and r²SCAN has no unique form for that. The run with it takes the locally collinear form, which follows the spin's direction at each point. The gap and Ir's spin can depend strongly on that choice, and on the code. The projected form, which is the DFT code's default and takes only the spin along one axis, tends to give narrower gaps, and the multicollinear form wider ones. None is known to be the most accurate.", "The integral of the spin density's size, whatever its direction, is 1.05 μB per formula unit with the coupling and 1.07 without it."]}}